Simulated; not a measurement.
{"formula": "CuFeSe2", "space_group": "P-42m", "property": "dielectric response", "method": {"name": "r²SCAN finite displacements for the vibrations and the Born charges, by forces and Berry phases, and PBEsol+U (U = 3.5 eV on Fe) perturbation theory for the electronic permittivity, at 0 K, in its magnetic order", "program": "dft", "known_error": "In our tests on magnetic insulators, nearly all with a U, PBEsol's electronic permittivity on its own structures was typically 17% above the measured one (17 crystals, whose mean errors ran from 5 to 40%), and in CrN, where it stood in as it does here, both permittivities were about 35% above those of one measured film."}, "notes": ["The indices and the reflectance, at normal incidence, hold well below the gap and above the vibrations, and the polarisability is by Clausius and Mossotti's relation. A single permittivity is a mean over directions, and the single index and the reflectance follow from the mean electronic permittivity. The principal indices are listed lowest first, and the birefringence is their spread.", "Tensors have x along a and y in the plane of a and b, and a Born tensor is that of the atom at its site's listed position, with a row for each direction of the field. An element's sites are numbered in the structure's order.", "The listed frequencies are harmonic, at Γ and transverse, with each degenerate set given once. Stability away from Γ wasn't calculated.", "The static permittivity is for a cell that keeps its shape, so it leaves out any part from a piezoelectric strain.", "The remaining notes are on the crystal's structure and ground state.", "A real form can lie above another if it is made at high pressure or temperature. DFT can also misrank two forms, as r²SCAN puts rutile above anatase, and hcp Co above bcc.", "r²SCAN's large moments can open a gap in a chalcogenide or pnictide of Fe, Co or Ni that is really a metal, as FeSe is, though a real gap may also be over twice as wide.", "r²SCAN can choose the wrong magnetic order, or give one to a crystal that really has none."], "caution": "Some of these results are doubtful; see the notes after them.", "structure": {"cell": {"a": 5.53, "c": 5.45}, "sites": [["Cu", "1a", 0, 0, 0], ["Cu", "1c", 0, 0, 0.5], ["Fe", "2e", 0.5, 0, 0], ["Se", "4n", 0.2599, 0.2599, 0.2549]], "relaxed_in": "r²SCAN", "starting_structure": "a measured one from the Crystallography Open Database"}, "values": {"static_permittivity": 18.8, "electronic_permittivity": 16.5, "ionic_permittivity": 2.23, "refractive_index": 4.07, "principal_refractive_indices": [3.873, 4.162, 4.162], "birefringence": 0.288, "reflectance_below_the_gap": 0.366, "electronic_polarisability_Å3_per_formula_unit": 16.7, "static_permittivity_tensor": [[20.0, 0, 0], [0, 20.0, 0], [0, 0, 16.3]], "electronic_permittivity_tensor": [[17.3, 0, 0], [0, 17.3, 0], [0, 0, 15.0]], "born_charges_e": [{"site": "Cu1", "mean": 0.36, "tensor": [[0.19, 0, 0], [0, 0.19, 0], [0, 0, 0.7]]}, {"site": "Cu2", "mean": 0.88, "tensor": [[0.83, 0, 0], [0, 0.83, 0], [0, 0, 0.97]]}, {"site": "Fe", "mean": 2.25, "tensor": [[3.54, 0, 0], [0, 1.95, 0], [0, 0, 1.25]]}, {"site": "Se", "mean": -1.43, "tensor": [[-1.63, 1.11, 0.29], [1.11, -1.63, 0.29], [-0.24, -0.24, -1.04]]}], "infrared_active_frequencies_cm-1": [72, 81, 113, 122, 139, 181, 191, 248, 256, 256], "permittivity_that_each_adds": [0.07, 0.16, 0.03, 0.09, 0.02, 0.21, 0.01, 1.29, 0.17, 0.18], "other_optical_frequencies_cm-1": [88, 176, 187, 194, 236], "highest_polar_longitudinal_frequency_cm-1": 265}, "ground_state": {"method": "r²SCAN", "program": "dft", "energy_above_hull_meV_per_atom": 25, "magnetic_order": "antiferromagnetic"}, "notes_on_the_results": {"notes": ["Perturbation theory here doesn't take r²SCAN with spin, so the electronic permittivity is PBEsol+U's, on the same structure. HSE06 gave no electronic permittivity. The response to a field didn't converge with the k-points of our usual mesh, and no finer one was run. So PBEsol stood in for HSE06, with a U of 3.5 eV on Fe. In our tests PBEsol+U's value was 8 to 34% above HSE06's in seven magnets, and 81% in one with a narrow gap, so it doesn't compare well with another crystal's in HSE06.", "Of the 2.23 that the ions add to the mean permittivity, 1.29 comes from the vibration at 248 cm⁻¹ (kinetic energy 60% Fe and 39% Se), 0.21 from that at 181 cm⁻¹ (55% Se and 42% Cu) and 0.18 from that at 256 cm⁻¹ (68% Fe and 24% Se). The lowest vibration that adds 0.1 or more is at 81 cm⁻¹ (54% Se and 46% Cu), and adds 0.16. The polar vibrations' mean frequency, weighted by what each adds and taken over inverse squares, is 180 cm⁻¹. That leaves out those under 81 cm⁻¹, which together add only 0.07.", "The lowest optical vibration's kinetic energy is 44% Se, 37% Cu and 19% Fe, and the highest one's 68% Fe and 24% Se.", "With so narrow a gap the electronic permittivity can be far off.", "Whether it has a gap depends on its magnetic state, since it is a metal in at least one other that was tried.", "For comparison, the crystal was relaxed again and calculated wholly in PBEsol, with a U of 3.5 eV on Fe. Its volume there is 2.8% smaller. That gives a mean electronic permittivity of 17.48 and a static one of 19.6, with the lowest vibration at 65 cm⁻¹. That relaxation, and any run in PBEsol with phonons or Berry phases, count in this record's times, but not in its values.", "The remaining notes are on the crystal's structure and ground state.", "The crystal's relaxation began in space group P-42c with 16 atoms in the primitive cell, and ended within 0.03 Å of the higher symmetry of space group P-42m.", "The crystal lies 25 meV per atom above another structure of this formula, one from our own calculations in space group P-42m too but with its atoms arranged differently."]}, "run_times": {"this_property": ["r²SCAN finite-difference Γ-point phonons with their ground state (16 atoms, 128 k-points, spin-polarised): 32 min on 16 vCPUs (AMD EPYC).", "r²SCAN single point with Berry-phase polarisation, 14 runs (16 atoms, 196 k-points, spin-polarised): 2.3 to 11 min each on 16 vCPUs (AMD EPYC), summing to 92 min.", "HSE06 single point (16 atoms, 32 k-points, spin-polarised): 91 s on 16 vCPUs (AMD EPYC).", "HSE06 DFPT permittivity and Born charges with their ground state (16 atoms, 32 k-points, spin-polarised): 50 min on 32 vCPUs (AMD EPYC).", "PBEsol+U single point, 9 runs (16 atoms, spin-polarised): from 14 s (16 k-points, light settings) to 93 s (128 k-points) on 4 vCPUs (AMD EPYC), summing to 5.2 min.", "PBEsol+U search for the lowest filling of the orbitals, 2 runs (16 atoms, 8 k-points, spin-polarised, light settings): 14 to 20 s each on 4 vCPUs (AMD EPYC).", "PBEsol+U single point with band energies, 3 runs (16 atoms, 128 k-points, spin-polarised): from 27 s (bands at 9 k-points) to 71 s (bands at 98 k-points) on 16 vCPUs (AMD EPYC), summing to 2.4 min.", "PBEsol+U single point with band energies (16 atoms, 128 k-points, bands at 14 k-points, spin-polarised): 75 s on 4 vCPUs (AMD EPYC).", "PBEsol+U DFPT permittivity and Born charges with their ground state (16 atoms, 128 k-points, 400-point k-mesh for the field's response in a reduced basis, spin-polarised): 16 min on 32 vCPUs (Intel Xeon).", "PBEsol+U relaxation (16 atoms, 64 k-points, spin-polarised, 7 steps): 40 s on 16 vCPUs (AMD EPYC).", "PBEsol+U DFPT Γ-point phonons, permittivity and Born charges with their ground state (16 atoms, 128 k-points, 400-point k-mesh for the field's response in a reduced basis, spin-polarised): 30 min on 32 vCPUs (Intel Xeon).", "Together these used 86 vCPU-hours."]}}